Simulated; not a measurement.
{"formula": "NaMo3O8", "space_group": "C2/m", "property": "relaxed structure and formation energy", "method": {"name": "r²SCAN+U (U = 2.7 eV on Mo)", "program": "dft", "known_error": "On oxides and halides with a U in our tests, it missed measured formation enthalpies by 0.03 eV per atom and volumes by 1% on average. Its competing phases and elements may have used any of our builds. Put on one zero, their energies agreed within 0.13 meV per atom in nine of ten, but about one magnetic run in fifty ended in another state."}, "notes": ["The hull is built from a list of measured and predicted phases of these elements, in the same method. Most of those were relaxed by a learned potential and then loosely by DFT, which in a few left the potential's cell as it was.", "The energies of the metals with a U, and of O₂, F₂ and Cl₂, each have a shift that is fitted to measured formation enthalpies.", "A label such as Mo1 counts that element's sites, in the structure's order.", "The formation energy is relative to bcc Na, Mo's fitted energy and O₂'s fitted energy.", "Our list of phases has no other structure of this formula, so none was compared.", "Its gap is called direct or indirect in the zone of the magnetic cell, which is twice as large as the crystal's primitive cell and folds its bands.", "The gap in r²SCAN+U may be too narrow, but a U on Mo or W can also open a gap in a crystal that is really a metal.", "r²SCAN+U can choose the wrong magnetic order, or give one to a crystal that really has none."], "structure": {"cell": {"a": 9.092, "b": 5.892, "c": 6.847, "beta": 91.84}, "sites": [["Na", "2a", 0, 0, 0], ["Mo", "2c", 0, 0, 0.5], ["Mo", "4i", 0.3539, 0, 0.2595], ["O", "4i", 0.2237, 0, 0.4453], ["O", "4i", 0.2646, 0, 0.0354], ["O", "8j", 0.0328, 0.2491, 0.719]], "relaxed_in": "r²SCAN+U (U = 2.7 eV on Mo)", "before_relaxation": {"source": "a calculated one from the Alexandria database", "space_group": "C2/m", "cell": {"a": 9.319, "b": 5.976, "c": 7.119, "beta": 92.1}, "sites": [["Na", "2a", 0, 0, 0], ["Mo", "2c", 0, 0, 0.5], ["Mo", "4i", 0.3516, 0, 0.2643], ["O", "4i", 0.2216, 0, 0.4439], ["O", "4i", 0.2622, 0, 0.045], ["O", "8j", 0.0366, 0.2478, 0.7156]]}}, "values": {"formation_energy_eV_per_atom": -2.029, "energy_above_hull_meV_per_atom": 19, "band_gap_eV": 2.43, "gap_is_direct": true, "least_direct_gap_eV": 2.43, "density_g_per_cm3": 3.98, "volume_Å3_per_atom": 15.28, "magnetic_order": "antiferromagnetic", "kind_of_order_is_decided_in_this_method": true, "net_moment_μB_per_formula_unit": 0.0, "dimensions_of_bonding": 3, "is_polar": false, "nearest_neighbours_Å": {"Mo–O": 1.71, "Na–O": 2.41}, "neighbours": {"Na": "6 O (2 at 2.41 and 4 at 2.45 Å) [NaO₆ octahedron, angles 74 to 106°]", "Mo1": "6 O (2 at 2.08 and 4 at 2.11 Å) [MoO₆ octahedron]", "Mo2": "4 O (1 at 1.71, 1 at 1.77 and 2 at 1.81 Å) [MoO₄ tetrahedron]", "O1": "2 Mo at 1.77 and 2.08 Å (144° apart)", "O2": "1 Mo at 1.71 Å and 1 Na at 2.41 Å", "O3": "2 Mo at 1.81 and 2.11 Å (134° apart) and 1 Na at 2.45 Å"}, "shortest_distances_of_other_pairs_Å": {"Na–Mo": 3.42, "Mo–Mo": 3.61}, "lowest_mixture_of_other_formulas": [{"formula": "Na2Mo2O7", "space_group": "Cmce", "share_of_atoms": 0.393, "formation_energy_eV_per_atom": -2.091, "structure_is_from": "the Materials Project"}, {"formula": "MoO2", "space_group": "P4_2/mnm", "share_of_atoms": 0.321, "formation_energy_eV_per_atom": -2.052, "structure_is_from": "the Materials Project"}, {"formula": "NaMo6O17", "space_group": "P2_1/m", "share_of_atoms": 0.286, "formation_energy_eV_per_atom": -1.982, "structure_is_from": "the Materials Project"}], "energy_above_that_mixture_meV_per_atom": 19}, "notes_on_the_results": {"notes": ["DFT reaches this structure both by itself and after a learned potential has taken the relaxation's first steps. No distortion of lower symmetry was looked for, except any that an order of spins or orbitals brings, so the crystal may be unstable against one.", "Through its 6 O, Na shares edges with 2 Mo, and corners with 6 Mo. Through its 6 O, Mo1 shares edges with 2 Na, and corners with 6 Mo (Mo–O–Mo 134 to 144°). Through its 4 O, Mo2 shares corners with 3 Na and 3 Mo (Mo–O–Mo 134 to 144°).", "Occupations of the d shells' natural orbitals, out of 1 for each spin, with U = 2.7 eV on Mo: Mo1, majority 0.97, 0.95 × 2, 0.28 × 2 and minority 0.25, 0.24, 0.10 × 3; Mo2, majority 0.42 × 2, 0.41, 0.39, 0.38 and minority 0.41, 0.40, 0.39 × 2, 0.35."]}, "run_times": {"relaxation_and_ground_state": ["The learned potential PET-MAD, first guess at the structure, which DFT may not use (12 atoms): 10 s on 4 vCPUs (AMD EPYC).", "r²SCAN+U single point, 10 runs: from 6 s (12 atoms, 36 k-points, light settings) to 23 s (24 atoms, 25 k-points, spin-polarised, light settings) on 4 vCPUs (Intel Xeon), summing to 2.2 min.", "r²SCAN+U single point, 5 runs (spin-polarised): from 6 s (12 atoms, 256 k-points) to 27 s (24 atoms, 128 k-points) on 16 vCPUs, summing to 76 s.", "r²SCAN+U relaxation, 3 runs (12 atoms, spin-polarised): from 7 s (36 k-points, 6 steps) to 16 s (5×5×5 k-mesh, 10 steps) on 16 vCPUs (Intel Xeon), summing to 34 s.", "r²SCAN+U single point with band energies, 2 runs (24 atoms, 128 k-points, spin-polarised): 29 s (bands at 7 k-points) and 72 s (bands at 112 k-points) on 16 vCPUs (Intel Xeon).", "Together these used 66 vCPU-minutes."]}}